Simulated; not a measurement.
{"formula": "SrAu2Bi4", "space_group": "Cmmm", "property": "electric field gradients and quadrupole couplings", "method": {"name": "r²SCAN+rVV10", "program": "dft", "known_error": "These runs use's own PAW data, which differ from the ground state's."}, "notes": ["Spin–orbit coupling is left out, which can move the gradients at and beside Au and Bi. In our tests it moved some heavy elements' by next to nothing, and Bi's in Bi₂Se₃ by over half."], "caution": "Some of these results are doubtful; see the notes after them.", "values": {"sites": {"Sr": {"Vzz_1e21_V_per_m2": 2.91, "asymmetry": 0.1, "isotope": "87Sr", "quadrupole_coupling_size_MHz": 21.5, "highest_NQR_line_MHz": 3.58}, "Au": {"Vzz_1e21_V_per_m2": -14.4, "asymmetry": 0.02, "isotope": "197Au", "quadrupole_coupling_size_MHz": 190, "highest_NQR_line_MHz": 95.2}, "Bi1": {"Vzz_1e21_V_per_m2": -23.0, "asymmetry": 0.88, "Vzz_axis": "along b", "isotope": "209Bi", "quadrupole_coupling_size_MHz": 234, "highest_NQR_line_MHz": 36.5}, "Bi2": {"Vzz_1e21_V_per_m2": -31.2, "asymmetry": 0.69, "Vzz_axis": "along b", "isotope": "209Bi", "quadrupole_coupling_size_MHz": 319, "highest_NQR_line_MHz": 51.0}}}, "structure": {"cell": {"a": 4.632, "b": 18.888, "c": 4.627}, "sites": [["Sr", "2a", 0, 0, 0], ["Au", "4j", 0, 0.4295, 0.5], ["Bi", "4i", 0, 0.3333, 0], ["Bi", "4j", 0, 0.1653, 0.5]], "relaxed_in": "r²SCAN+rVV10", "starting_structure": "a calculated one from the Alexandria database"}, "ground_state": {"method": "r²SCAN+rVV10", "program": "dft", "energy_above_hull_meV_per_atom": 84, "magnetic_order": "none"}, "notes_on_the_results": {"notes": ["The gradients are for atoms at rest. Vzz is the tensor's principal value of largest size. A coupling is the size of eQVzz/h, for the isotope's tabulated quadrupole moment Q (Stone, IAEA, INDC(NDS)-0833, 2021, and for Bi arXiv:2503.19488). A site's number counts its element's sites in the structure's order.", "By Löwdin's projections in the DFT code, Bi1's p orbital along the axis of Vzz holds 1.18 electrons, and the two across it 1.00 each on average; Bi2's p orbital along the axis of Vzz holds 1.23 electrons, and the two across it 1.00 each on average. These counts move charge from anions to cations, so they compare only between sites with like neighbours, and to about 0.03 electron. In our tests such counts followed large changes of a gradient, but not always those of about 10%.", "The gradient at Au is less sure than the known error says. Those of linear gold(I) were 11 to 38% too small, and those of square-planar gold(III) up to 1.9 mm/s off, most of all where the measured one is near zero.", "At Sr and Au, a coarser mesh of k-points may change the gradient by up to a quarter, or by 0.04 × 10²¹ V/m² where it is small.", "Where the asymmetry is near 1, Vzz's sign and axis say little."]}, "run_times": {"this_property": ["r²SCAN+rVV10 single point with electric field gradients (7 atoms, 1,944 k-points): 53 s on 4 vCPUs (Intel Xeon).", "r²SCAN+rVV10 single point with electric field gradients on a coarser k-mesh as a check (7 atoms, 896 k-points): 28 s on 4 vCPUs (Intel Xeon).", "r²SCAN+rVV10 single point (7 atoms, 540 k-points): 13 s on 16 vCPUs (AMD EPYC).", "Together these used 8.9 vCPU-minutes."]}}